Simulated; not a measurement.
{"formula": "CeEuPt2Ge4", "space_group": "Amm2", "property": "orbital make-up of the electronic states", "method": {"name": "r²SCAN, with Löwdin's projections of the states", "program": "our DFT code", "known_error": "In our tests on 61 crystals, our DFT code and VASP agreed within 0.05 eV on a centre and 1 point on a share nine times in ten, but another choice of orbitals often changes a share by 10 to 60% of itself, and typically moves a centre by 0.1 eV, or by 0.3 for an early metal's d and 0.7 for a metal's p."}, "notes": ["Our DFT code projects the states on free atoms' orbitals, made orthogonal by Löwdin's method, and our own script averages over energy, so counts and shares are approximate.", "A shell's centre is the mean energy of the middle 80% of its filled states, over all its element's atoms, and its marks are the means around their 10% and 90% points. Its count includes its share of the bonds, so a formally empty shell has one too.", "Energies are from the Fermi level, and states are counted down to −12 eV, or −17 for Ce 5d, Eu 5d, Ge 4s and Ge 4p. A shell may have gaps between its marks, so its centre is a mean and needn't be a level. Weight in a distant band can pull a mark far out, and the centre too.", "Densities of states are of both spins, and are converged to about 5%, except beside narrow peaks and in dips. Those at the Fermi level are averaged over about 0.1 eV, so beside a steep edge they take in its tail.", "The rest of the states lies in shells that aren't named, such as most elements' outer s, or in no orbital, as between the atoms. Most metals' empty p shells aren't projected on, so their neighbours' counts and shares take in part of that weight.", "The d shells of Ce and Eu are wide enough to take in part of the neighbours' states, so their weight in the filled states and at the Fermi level can be too high.", "These states are calculated without spin–orbit coupling, which would split Ce 4f, Eu 4f and Pt 5d.", "The remaining notes are on the crystal's structure and ground state.", "r²SCAN leaves the 4f electron of trivalent Ce at the Fermi level, which can make an insulator a metal. A partly filled 4f shell has several states in r²SCAN, and a calculation can end in one that is up to 0.1 eV per atom above the lowest. r²SCAN puts Eu's filled 4f levels too high, which narrows the gap of a compound of divalent Eu or closes it, and its volume can be 5% too small.", "r²SCAN can give a metal moments that are too large, or that the real one lacks, and can choose the wrong order."], "caution": "The crystal's structure or ground state is in some doubt; see the notes after the results.", "structure": {"cell": {"a": 4.398, "b": 4.39, "c": 17.228}, "sites": [["Ce", "2a", 0, 0, 0], ["Eu", "2b", 0.5, 0, 0.2171], ["Pt", "2a", 0, 0, 0.7896], ["Pt", "2b", 0.5, 0, 0.4316], ["Ge", "2a", 0, 0, 0.3602], ["Ge", "2a", 0, 0, 0.6468], ["Ge", "2b", 0.5, 0, 0.5736], ["Ge", "2b", 0.5, 0, 0.859]], "relaxed_in": "r²SCAN", "starting_structure": "a calculated one from the Open Quantum Materials Database"}, "values": {"filled_shells": {"Ce 5d": {"electrons_per_atom": 2.1, "centre_eV": -2.66, "lower_mark_eV": -8.4, "upper_mark_eV": -0.4}, "Ce 4f": {"electrons_per_atom": 1.2, "centre_eV": -0.37, "lower_mark_eV": -1.7, "upper_mark_eV": -0.1}, "Eu 5d": {"electrons_per_atom": 1.8, "centre_eV": -3.33, "lower_mark_eV": -9.7, "upper_mark_eV": -0.4}, "Eu 4f": {"electrons_per_atom": 6.8, "centre_eV": -0.37, "lower_mark_eV": -0.6, "upper_mark_eV": -0.2}, "Pt 5d": {"electrons_per_atom": 8.9, "centre_eV": -4.17, "lower_mark_eV": -6.1, "upper_mark_eV": -2.2}, "Ge 4s": {"electrons_per_atom": 1.4, "centre_eV": -8.96, "lower_mark_eV": -11.1, "upper_mark_eV": -3.0}, "Ge 4p": {"electrons_per_atom": 2.7, "centre_eV": -3.43, "lower_mark_eV": -7.2, "upper_mark_eV": -0.8}}, "states_at_the_fermi_level_per_eV_per_atom": 0.59, "mean_states_per_eV_per_atom_in_ranges_from_the_fermi_level": {"−1.5 to 0 eV": 1.11, "−0.3 to 0 eV": 1.33, "0 to 0.3 eV": 0.48, "0 to 1.5 eV": 0.91}, "shares_at_the_fermi_level_percent": {"Ge 4p": 24, "Eu 4f": 22, "Ce 4f": 16, "Pt 5d": 11, "Ce 5d": 9, "Eu 5d": 8, "Ge 4s": 6, "the rest": 4}, "states_at_the_fermi_level_per_eV_per_atom_of_its_element": {"Ce 5d": 0.44, "Ce 4f": 0.74, "Eu 5d": 0.37, "Eu 4f": 1.03, "Pt 5d": 0.25, "Ge 4s": 0.073, "Ge 4p": 0.28}}, "ground_state": {"method": "r²SCAN", "program": "our DFT code", "energy_above_hull_meV_per_atom": 2, "magnetic_order": "antiferromagnetic", "kind_of_order_is_decided_in_this_method": false}, "notes_on_the_results": {"notes": ["Within 1.5 eV of the Fermi level the density of states, per eV and atom and averaged over about 0.1 eV, is highest (3.19) at −0.35 eV. It stays above half of that from −0.53 to −0.18 eV. Within 1.5 eV of the Fermi level it is lowest (0.43) at +0.25 eV.", "The remaining notes are on the crystal's structure and ground state.", "The magnetic order is undecided, since the lowest states are too close to rank with confidence.", "A further run with spin–orbit coupling ended with markedly other moments than the ground state's, which may or may not be the coupling's doing."]}, "run_times": {"this_property": ["Our DFT code, r²SCAN single point with density of states (16 atoms, 128 k-points, 960-point k-mesh for the density of states, spin-polarised): 8.8 min on 16 vCPUs (Intel Xeon).", "Our DFT code, r²SCAN single point with density of states (16 atoms, 588 k-points, 960-point k-mesh for the density of states, spin-polarised): 71 min on 32 vCPUs (AMD EPYC).", "Together these used 40 vCPU-hours."]}}